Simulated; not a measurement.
{"film": "amorphous In–Ga–Zn oxide (In:Ga:Zn = 2:1:3)", "defect": "an oxygen vacancy", "method": "Plane-wave PAW DFT in VASP 6.6.1, with the potentials In_d, Ga_d_GW, Zn, O and H, at 450 eV, in a periodic amorphous cell of about 72 metal atoms, made self-consistent at the one k-point (¼, ¼, ¼). Each run begins with a rough one in PBEsol, which in a charged cell gives a BRMIX warning, as it starts from neutral atoms. Every run is a single point at a structure that r²SCAN relaxed in our DFT code, in a cell that a learned potential had quenched. A defect's structure is a minimum from a search about one site. It needn't be the lowest there, nor its charge the stable one. The cell has one defect for about 100 O, and a uniform background cancels any charge. Its O are matched to the perfect film's by the least movement, which also names any vacant site, and a distance from the defect is from the nearest of that site and its H. r²SCAN and LAK are meta-GGAs, and HSE06 is a screened hybrid. A shift is a core electron's binding energy, as XPS sees it, less its element's mean in the perfect cell. An initial-state shift has no hole, and is that of the depth of r²SCAN's 1s level, for the metals too. A shift with the hole comes from the cost in total energy of taking an electron from one atom's O 1s, In 3d, Ga 2p or Zn 2p shell and out of the cell, while the valence electrons relax, without spin, and the atoms and the other core electrons are held. That cost less the 1s level's depth is set against its mean over eight O, or two atoms of that metal, drawn at random from the perfect cell, and the difference is added to the initial-state shift. A defect's cell is aligned with the perfect one on the levels of the half of the atoms that lie furthest from the defect. The atoms described are any hydroxyl's O, the nearest metal to any H on metal and, where electrons are trapped, the nearby metal or pair of metals whose spheres gain most s electrons in r²SCAN. Beside an H, those must also match the metals that hold the electrons in our DFT code. If that leaves no O or no metal, the most changed one is added, which is that within 4 Å whose 1s level the defect moves most, up or down. In, Ga and Zn count as bonded to O within 2.65, 2.35 and 2.5 Å, and to H within 2.45, 2.2 and 2.25, and H to O within 1.3.", "film's_making": "The film is modelled by 7 cubic, periodic and stoichiometric cells of 162 atoms, with no surface and no hydrogen of their own. A learned potential cooled each from a melt, at 10 K/ps from 1,900 to 700 K, at no pressure. 3 more of this film's cells were dropped for beginning to crystallise. r²SCAN relaxed the cells to zero pressure, though a cube keeps a shear stress of about 1 GPa, and aged them: it put a vacancy (neutral, and +2) or a proton at each O, or a hydride beside each metal atom, relaxed, undid that and relaxed again, and kept any form that was over 0.04 eV lower with no O–O or metal–metal bond. A wider search can still find lower ones. A sputtered or ALD film isn't made so, and its structure may differ.", "known_errors": "An initial-state shift can have the wrong sign beside a defect: in our first 450 or so defects, r²SCAN's hole added 0.4 to 1.0 eV at a hydroxyl, and took 0.3 to 1.0 eV from a metal with trapped electrons, 0.2 ± 0.1 from a hydride's metal and 0.1 ± 0.2 from an O beside a vacancy. Beside a charged defect that was alone, with no free carriers, the shifts would be roughly 0.2 eV higher for each positive charge and lower for each negative one, which can be 100% of them, and that isn't added. The few drawn atoms leave the zero of the shifts with a hole unsure by about 0.04 eV, or 8% of a shift of 0.5 eV. In five defects' cells, a cutoff of 600 eV or four k-points moved r²SCAN's shifts by at most 0.01 eV, or 2% of their mean size. Between gases, such shifts were within about 5% of those of PySCF with all electrons, though each metal had only two or three gases. No larger cell was tried, and no second code has repeated a film.", "lab_check": "Against hydroxyls' measured O 1s shifts in eight crystalline hydroxides and oxyhydroxides, r²SCAN's were 14% (0.16 eV) off on average, mostly too small, which passes our bar of 25%. LAK's and HSE06's were 12% off. In amorphous InGaZnO₄, ZnGa₂O₄ and ZnAl₂O₄, seven separations of O 1s from a metal's line, less the same in that metal's own oxide, were 92% (0.23 eV) off in r²SCAN, which misses that bar, though the sources themselves scatter by 0.1 to 0.3 eV. The shifts of metal–metal bonds in GaSe and InSe had the right sign and were 33% too small, but are too few for a test. No shift at a vacancy or a hydride was checked.", "series": "XPS shifts: oxygen vacancies in amorphous In–Ga–Zn oxide (In:Ga:Zn = 2:1:3)", "cell": {"name": "cell 1, site 143", "atoms_with_no_defect": "In24 Ga12 Zn36 O90", "side_Å": 12.56, "film's_density_g/cm³": 6.06}, "charge": "+2", "metals_about_the_vacant_site_in_the_perfect_film": "InZn2", "atoms_within_4_Å_of_the_defect_or_described_below,_by_their_numbers_in_this_cell,_xyz_in_Å": "the vacant site: 0.00 0.00 0.00; Zn 37: 1.31 -0.12 -1.78; Zn 50: 0.51 -2.14 0.55; In 17: -1.69 0.76 -1.50; O 99: 1.14 -1.95 -1.24; O 72: -1.29 -1.20 -2.01; O 160: 0.28 1.44 -2.26; O 159: 0.87 -1.34 2.29; O 122: -1.67 2.41 -0.33; O 126: -1.41 -2.50 1.00; Zn 70: 1.12 0.53 2.82; In 22: -1.54 2.14 1.71; O 114: -1.30 0.47 2.84; O 75: 0.71 2.34 2.31; O 113: -3.47 -0.25 -0.44; In 0: -2.62 -2.31 -0.81; Zn 64: 2.13 2.76 1.03; In 11: -2.17 -1.40 2.61; Zn 46: -0.02 -2.62 -2.67; O 103: 3.02 0.15 2.33; O 83: 3.33 -0.22 -2.04; O 85: 2.25 -3.13 0.94; Ga 33: 2.93 -1.71 2.08", "about_this_form": ["A wider search in r²SCAN has since found a lower form at this site and charge."], "atoms": [{"line": "O 1s of atom 99", "is": "the most changed O within 4 Å", "neighbours_(and_how_many_O_each_metal_has)": "Zn at 1.91 Å (4 O), Zn at 1.91 Å (4 O), Zn at 1.96 Å (4 O), Zn at 2.30 Å (5 O)", "from_the_defect_Å": 2.58, "in_the_perfect_film": "Zn at 1.90 Å (4 O), Zn at 1.92 Å (5 O), In at 2.17 Å (6 O), Zn at 2.50 Å (5 O)", "moved_from_there_Å": 1.5, "initial-state_shift_in_r²SCAN_eV": -0.16, "of_which_the_change_from_the_perfect_film_eV": 0.85, "shift_with_the_hole_eV": {"r²SCAN": -0.26, "LAK": -0.3, "HSE06": -0.29}}, {"line": "Zn 2p of atom 50", "is": "the most changed metal within 4 Å", "neighbours": "O at 1.91, 1.94, 2.00 and 2.03 Å; nearest metal Ga at 2.90 Å", "from_the_defect_Å": 2.27, "in_the_perfect_film": "O at 1.92, 1.97, 2.10, 2.10 and 2.19 Å; nearest metal Zn at 2.98 Å", "moved_from_there_Å": 0.26, "initial-state_shift_in_r²SCAN_eV": 0.16, "of_which_the_change_from_the_perfect_film_eV": 0.7, "shift_with_the_hole_eV": {"r²SCAN": 0.13, "LAK": 0.12, "HSE06": 0.15}}], "other_atoms_within_4_Å": {"columns": "the atom (and its neighbours), its distance from the defect in Å, its initial-state shift in r²SCAN, and the change in that from the perfect film, in eV", "rows": ["Zn 37 (4 O, was 3 O) 2.22 0.55 -0.70", "In 17 (5 O, was 6 O) 2.38 0.52 0.24", "O 72 (In3Zn) 2.67 0.14 0.17", "O 160 (In2Zn2, was In3Zn2) 2.69 0.70 0.32", "O 159 (InGaZn2, was In2Zn2) 2.79 -0.37 0.31", "O 122 (In2Zn, was In3Zn) 2.95 0.48 0.25", "O 126 (In3Zn) 3.04 0.64 0.75", "Zn 70 (5 O) 3.08 -0.69 0.14", "In 22 (5 O) 3.14 0.27 0.18", "O 114 (In3Zn) 3.16 0.01 0.60", "O 75 (InZn3) 3.36 0.11 0.13", "O 113 (In3Ga) 3.51 0.76 0.28", "In 0 (6 O) 3.59 0.27 0.21", "Zn 64 (4 O) 3.64 0.12 0.00", "In 11 (5 O, was 6 O) 3.67 0.33 0.51", "Zn 46 (4 O) 3.74 0.30 0.34", "O 103 (InGaZn) 3.81 -0.59 -0.36", "O 83 (In2Zn2) 3.92 0.05 -0.54", "O 85 (GaZn3) 3.96 -0.02 -0.07", "Ga 33 (5 O, was 4 O) 3.98 -0.34 -0.15"]}, "initial-state_shifts_in_r²SCAN_of_the_cell's_89_O": {"mean_change_from_the_perfect_film_of_the_12_within_4_Å_eV": 0.23, "greatest_eV": {"here": 0.79, "at_the_same_sites_in_the_perfect_film": 0.59}, "number_over_+0.8_eV": {"here": 0, "at_the_same_sites_in_the_perfect_film": 0}}, "rough_addition_to_the_shifts_beside_the_defect_if_it_were_alone,_with_no_background_or_free_carriers,_as_a_point_charge_in_the_film's_calculated_static_permittivity_eV": 0.37, "mean_seconds_for_one_hole_on_16_vCPUs,_with_the_last_two_starting_from_r²SCAN's_orbitals": {"the start in PBEsol": 259, "r²SCAN": 427, "LAK": 595, "HSE06": 2922}, "run_times": ["r²SCAN ground state, with core levels and field gradients, in VASP, 2 runs (161 to 162 atoms): 709 to 778 s each on 16 vCPUs (AMD EPYC).", "single points with a core hole in r²SCAN, then LAK, then HSE06, in VASP, 2 runs (161 atoms): 3,572 to 4,838 s each on 16 vCPUs (AMD EPYC).", "LAK ground state, with core levels and field gradients, in VASP (161 atoms): 512 s on 16 vCPUs (Intel Xeon).", "HSE06 ground state, with core levels and field gradients, in VASP (161 atoms): 3,094 s on 16 vCPUs (Intel Xeon)."]}